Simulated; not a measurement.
{"material": "amorphous Hf₆₄Si₃₆ oxide", "nominal_atomic_percent": {"Hf": 21.33, "O": 66.67, "Si": 12.0}, "how_its_cells_were_made": "The learned potential PET-MAD-S 1.6 cooled 6 melts of about 100 atoms (starting temperature 4100 to 4500 K) at 89 to 99 K/ps, with its pressure corrected to DFT's, to 45% of their starting temperature, and then to 300 K in a few ps. VASP, in r²SCAN+rVV10 without spin, then relaxed each glass's atoms and volume at 0 K. Springs kept the hot anions from pairing. So fast a quench leaves more disorder than a real glass has, and the composition may really crystallise or unmix.", "cell": "Number 2 of 6. One cell's values scatter about the glass's.", "atoms_in_the_cell": {"Hf": 21, "O": 66, "Si": 12}, "structure": {"method": "A learned potential's quench, last relaxed in r²SCAN+rVV10 by our DFT code.", "cubic_cell_side_angstrom": 10.953, "positions_angstrom": {"Hf": [[3.55, 1.7, 6.11], [2.79, 7.51, 6.77], [0.79, 8.95, 0.88], [5.28, 9.19, 5.82], [3.43, 9.25, 9.48], [2.37, 10.5, 3.83], [0.42, 3.16, 9.88], [4.12, 6.46, 0.82], [0.98, 6.69, 9.49], [5.29, 9.4, 1.45], [3.16, 3.4, 2.8], [6.99, 10.27, 9.05], [0.62, 2.24, 4.88], [3.41, 4.84, 9.11], [1.26, 4.95, 6.49], [6.64, 1.7, 0.12], [5.21, 4.89, 6.3], [6.76, 4.66, 9.49], [3.63, 6.76, 3.97], [9.37, 4.63, 4.17], [5.43, 0.89, 3.55]], "O": [[0.9, 1.22, 3.08], [6.13, 5.33, 1.79], [10.0, 6.93, 9.45], [0.29, 6.98, 0.93], [9.92, 0.24, 4.95], [10.62, 4.09, 5.73], [7.48, 4.2, 3.81], [6.09, 7.5, 0.61], [7.33, 3.48, 0.06], [9.38, 0.09, 2.4], [5.38, 9.9, 10.2], [4.1, 1.37, 7.94], [8.02, 0.16, 0.02], [2.84, 0.17, 9.81], [9.13, 6.35, 5.04], [6.1, 9.6, 3.77], [3.99, 10.43, 2.64], [7.25, 1.09, 4.4], [8.28, 8.92, 9.43], [1.8, 0.58, 5.47], [7.39, 6.46, 9.27], [0.55, 9.52, 3.32], [2.45, 5.75, 10.72], [1.93, 2.97, 6.4], [0.98, 6.92, 7.4], [3.49, 1.68, 3.87], [7.51, 9.27, 1.84], [6.98, 5.72, 6.41], [6.02, 0.53, 1.66], [2.57, 2.87, 9.53], [7.11, 8.1, 5.27], [3.73, 9.21, 7.42], [8.57, 6.24, 0.87], [4.5, 7.75, 2.55], [3.59, 8.43, 0.41], [0.23, 1.81, 0.38], [4.64, 7.09, 5.81], [5.34, 3.0, 2.69], [9.01, 9.0, 3.92], [2.51, 2.36, 1.32], [3.18, 7.12, 8.79], [1.58, 3.66, 3.9], [1.4, 8.7, 9.95], [10.6, 4.7, 10.85], [2.03, 6.26, 5.11], [4.94, 3.04, 5.69], [7.42, 1.35, 8.93], [7.33, 7.13, 3.02], [9.93, 9.38, 0.58], [10.23, 5.07, 2.5], [3.3, 5.3, 7.06], [1.2, 4.73, 8.6], [8.7, 7.58, 7.28], [3.24, 5.44, 2.37], [4.61, 0.07, 5.33], [8.61, 1.7, 6.61], [9.53, 2.52, 4.24], [10.04, 2.31, 8.74], [6.4, 9.8, 7.29], [3.04, 8.75, 4.79], [1.71, 10.69, 1.3], [5.02, 5.16, 4.16], [7.98, 3.79, 8.18], [4.87, 1.94, 10.35], [5.23, 4.24, 8.23], [4.92, 5.21, 10.44]], "Si": [[8.68, 10.21, 1.18], [1.28, 1.29, 1.48], [7.99, 6.91, 6.01], [8.53, 2.3, 8.11], [7.46, 8.64, 3.63], [3.58, 1.55, 9.45], [10.14, 5.76, 1.05], [7.13, 6.63, 1.51], [8.61, 7.44, 8.88], [10.04, 10.2, 3.64], [8.68, 1.38, 5.03], [6.06, 4.4, 3.13]]}}, "density": {"method": "The volume that VASP's r²SCAN+rVV10 gave after the learned potential's quench.", "known_error": "It was 4% from the measured density (root mean square) in 45 oxide glasses and dense films.", "g_per_cm3": 6.5}, "thermal_conductivity": {"method": "Calculated by the harmonic theory of Allen and Feldman, in r²SCAN+rVV10 without spin, by our plane-wave PAW DFT code. That relaxed the cell's atoms again at its volume, to 0.003 eV/Å, and found its force constants by perturbation theory, at 500 eV and Γ. They were interpolated to 4×4×4 wavevectors, with the long-ranged forces of the Born charges. A mode's diffusivity sums its couplings to the others by the heat flux, and we gave that sum's delta function a Gaussian's standard deviation of 1.3 meV, which is four spacings of the lower half of the modes. The modes have Bose–Einstein statistics, and the structure is frozen at every temperature. Anharmonicity, the long free paths of sound waves, any electrons' heat and a film's interfaces are left out.", "known_error": "It usually reads low, and it failed its check on films. For about 55 bulk oxide glasses at room temperature, it gave a median 0.8 of the measured value, and 0.65 to 1.1 for eight in ten. About a quarter of those were measured as diffusivities, which we multiplied by our own heat capacities. For 19 oxide and nitride films the median was 0.8 too, but that range was 0.5 to 1.6, and it predicted the changes between one laboratory's films no better than assuming none. In–Zn and In–Ga–Zn oxides read 0.45 to 0.75, and no oxide of Hf or Zr could be checked. Other temperatures are nearly unchecked, and the cold values can be much lower still, as Si₃N₄'s was at 100 K.", "at_300_k_w_per_m_k": 0.678, "along_x_y_and_z_at_300_k_w_per_m_k": [0.597, 0.692, 0.744], "by_temperature_w_per_m_k": {"100 K": 0.352, "150 K": 0.473, "200 K": 0.563, "250 K": 0.629, "300 K": 0.678, "400 K": 0.743, "500 K": 0.782, "600 K": 0.807}}, "dielectric_response": {"method": "Perturbation theory in r²SCAN+rVV10 by our DFT code, on a shifted 2×2×2 mesh, with the ions' part from the harmonic modes at Γ. One soft mode can dominate that part in a cell.", "known_error": "These weren't themselves checked against measurements. In 356 oxide cells both constants were a median 2% above those of a method in VASP, whose static constant erred by about 25% against measured oxides. That one was 1.6 to 1.8 times too high for five of nine films with much La or Zr, and only 0.4 to 0.6 of the four highest measured constants, those of Nb₂O₅, SrTa₂O₆, LaLuO₃ and a bismuth borate.", "electronic_dielectric_constant": 3.39, "static_dielectric_constant": 11.8, "mean_born_charges_e": {"Hf": 4.59, "O": -2.13, "Si": 3.68}}, "run_times": ["r²SCAN+rVV10 relaxation, perturbation theory with a field and Allen–Feldman sums in our DFT code (99 atoms): 616 s on 16 vCPUs (AMD EPYC)."]}